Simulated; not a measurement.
{"what": "Modifying a surface, as before an etch: O replaced by 2 Br, on bare bixbyite In₂O₃(111)", "coverage": "6 exchanges in the cell, which is 3.4 per nm², or 6 for each (1×1) cell of the unreconstructed face", "series": "The coverage changes, through 1, 3, 6, 9 and 12 in the cell.", "method": "Plane-wave PAW DFT in our DFT code, with a smooth cutoff centred on 570 eV, a Γ-centred 2×2 mesh, a dipole correction, and Gaussian smearing of 0.02 eV, extrapolated to zero. Slabs and gases were relaxed in r²SCAN+rVV10. RPBE, rev-vdW-DF2 and HSE06 are single points on the r²SCAN+rVV10 structures and lattice, and of those only rev-vdW-DF2 has dispersion. The cell keeps the untreated lattice, so a modified layer can be strained. Energies have no zero-point, thermal or spin–orbit terms, and none is a barrier. Each slab's energy had a search for lower electronic states, spin-polarised ones included (a lighter one in HSE06). Each gas is the lowest of a few shapes, in each functional's own lowest spin, which needn't be the measured ground state.", "starting_surface": "In₄₈O₇₂, over 177.7 Å². The slab was cut from the bulk crystal, with 3 trilayers, of which the lowest is held. Its back is bare and relaxed.", "search": "Basin hopping with short anneals, on the learned potentials PET-MAD-XS and PET-MAD-S (1.6), which have no spin, tried 11,788 structures, with the added atoms on the surface, in its bonds and beneath it. From the lowest, 200 more were tried on another learned potential. The lowest structures with other added elements were also tried here, first on a learned potential. The surface's own atoms could move, but none was added or lost beyond the exchange, which fixes only the net composition. A structure didn't count if a molecule had come off, if two like added atoms had bonded, if one lay among the held atoms, or if it stood over 6 Å above the starting top. DFT calculated 20 of them and relaxed 11, with PET-MAD-S choosing the optimiser's steps. The lowest in this cell needn't be the real surface's form, nor one that it can reach.", "known_errors": "This surface's values haven't been checked against measurements. On elemental metals, r²SCAN+rVV10 overbound 14 measured adatoms by a mean 12% of their bonds (0.41 eV), and RPBE erred by 5%. Against nine measured enthalpies of reactions among main-group gases, the bare electronic energies were off by a mean 2% (0.16 eV) in r²SCAN+rVV10, 8% in RPBE, 5% in rev-vdW-DF2 and 2% in HSE06. Against four of tungsten's fluorides, which also lack spin–orbit coupling, r²SCAN+rVV10 overbound by a mean 7% (0.9 eV). Removal energies haven't been checked against measurements, and aren't etch rates. They can jump by several eV between coverages, with how well the hole heals. Of about 1,600 whose remaining atoms another calculation also reached, a fifth were over 10% lower with the rest in its lowest known form. RPBE's removal energies can be far below the others'. In one test each on Si, TiN and HfO₂, relaxing the slabs in RPBE at its own volume raised them by 1, 5 and 19% (up to 0.65 eV), which closed under a fifth of that difference. A second search, twice as hard and from another seed, ended over 0.05 eV a cell above or below the first in 3 of 78 plain overlayers, and in 33 of 76 rebuilt layers. Those 33 differed by a median 3% of the mean reaction energy (0.04 eV), and four by over 10%. On the same structures and one k-point, VASP differed from our DFT code by a mean 0.7% in both 173 reaction energies (0.01 eV) and 100 removal energies (0.03 eV). Lower structures can still have been missed. A rebuilt layer's shift of levels depends on the structure that its search ended in, which all the methods share. In 76 such layers a second search moved it by a mean 22% (0.24 eV) in r²SCAN+rVV10, and by up to 2 eV, with a change of sign. It moved 78 plain overlayers' shifts by a mean 4%, and seven of those by 0.05 to 0.5 eV.", "lowest_structure_in_r²SCAN+rVV10": "Back bonds broken in the cell, besides those of the atoms that were exchanged: 1. Added atoms that lie beneath a neighbour: 1. Atoms other than H, N, O, S and halogens that lie over 1.2 Å from the starting places that they best match: 1 In (up to 6.1 Å; 1 lifted by over 1.5 Å, and at most 2.9). New bonds among the surface's own atoms: 1 In–O.", "reaction_energies_eV (negative is downhill)": [{"reaction": "O(surface) + 2 HBr(g) → 2 Br(surface) + H₂O(g)", "mean_from_the_starting_surface": {"r²SCAN+rVV10": -2.63, "RPBE": -1.69, "rev-vdW-DF2": -2.33, "HSE06": -2.33}, "methods_on_its_sign": "they agree", "mean_from_3_to_6_in_the_cell": {"r²SCAN+rVV10": -1.85, "RPBE": -1.09, "rev-vdW-DF2": -1.66, "HSE06": -1.61}}, {"reaction": "O(surface) + Br₂(g) → 2 Br(surface) + 1/2 O₂(g)", "mean_from_the_starting_surface": {"r²SCAN+rVV10": -1.19, "RPBE": -0.28, "rev-vdW-DF2": -0.79, "HSE06": -0.8}, "methods_on_its_sign": "they agree"}], "taking_off_an_atom": {"about": "The energy to take one atom of the surface into the gas, alone or with ligands from within 5 Å. PET-MAD-S ranked up to 12 unlike atoms that have enough within that reach, mostly with only their own and the nearest others, and DFT relaxed what the easiest of those left behind. That had no further search, so each value is an upper bound on its reaction's energy in this cell. A lone atom was taken from a modified site. Bonds and moves are net changes, since a like atom can drop into the hole. Only these products were tried.", "from_this_surface": [{"leaves_as": "InBr₃(g)", "its_unpaired_electrons_in_r²SCAN+rVV10": 0, "energy_eV": {"r²SCAN+rVV10": 2.34, "RPBE": 0.61, "rev-vdW-DF2": 1.93, "HSE06": 1.35}, "methods_on_the_sign": "they agree", "bonds_cut": {"In–O": 1, "In–Br": 1}, "its_ligands": "It had 3 of its 3 ligands already.", "atoms_tried": 12, "largest_move_of_the_rest_Å": 0.19}]}, "the_modified_layer": {"about": "All in r²SCAN+rVV10, as means over each group. For the surface's own atoms, two numbers are the values before and after the modification. Bonds are judged by distance. A back bond joins two of the starting surface's atoms, other than H and terminal groups, and counts as broken once it's 25% longer or another atom has gone into it. ICOHP (more negative for a stronger covalent bond, and not a bond energy) and the bond order ICOBI come from our DFT code's own, still provisional projection, and compare only between bonds of the same elements. Bader's charges are left out where their basins are in doubt. Löwdin's depend on the projection, and show only trends.", "added_atoms": [{"atoms": "5 Br, bonded to 3 In", "height_over_those_Å": 1.9, "Bader_charge_e": -0.57, "Löwdin_charge_e": -0.12, "Br–In": {"length_Å": 2.835, "range_Å": [2.73, 3.11], "ICOHP_eV": -2.43, "ICOBI": 0.36}}, {"atoms": "4 Br, bonded to 2 In", "height_over_those_Å": 1.71, "Bader_charge_e": -0.53, "Löwdin_charge_e": -0.15, "Br–In": {"length_Å": 2.719, "range_Å": [2.6, 2.91], "ICOHP_eV": -3.39, "ICOBI": 0.51}}, {"atoms": "2 Br, bonded to 1 In", "height_over_those_Å": 1.17, "Bader_charge_e": -0.49, "Löwdin_charge_e": -0.23, "Br–In": {"length_Å": 2.458, "ICOHP_eV": -5.71, "ICOBI": 0.94}}, {"atoms": "1 Br, bonded to 2 In, with at least one of those over 0.6 Å above it", "height_over_those_Å": 0.79, "Bader_charge_e": -0.59, "Löwdin_charge_e": -0.18, "Br–In": {"length_Å": 2.735, "ICOHP_eV": -3.01, "ICOBI": 0.45}}], "lowest_and_highest_added_atom_over_the_starting_top_Å": [-2.13, 3.71], "mean_distance_to_the_nearest_like_added_atom_Å": {"Br": 3.62}, "the_surface's_atoms": [{"atoms": "11 In, bonded to 1 Br of the added atoms", "rise_Å": -0.02, "Bader_charge_e": [1.92, 1.89], "change_of_Löwdin_charge_e": -0.09, "back_bonds_an_atom": {"before": 5.5, "kept": 4.8, "lost_in_the_exchange": 0.7}, "kept_back_bonds": {"to": "O", "length_Å": [2.185, 2.166], "ICOHP_eV": [-3.52, -3.61], "ICOBI": [0.432, 0.432]}}, {"atoms": "5 In, bonded to 2 Br of the added atoms", "rise_Å": 0.06, "Bader_charge_e": [1.9, 1.86], "change_of_Löwdin_charge_e": -0.16, "back_bonds_an_atom": {"before": 5.2, "kept": 4.2, "lost_in_the_exchange": 1.0}, "kept_back_bonds": {"to": "O", "length_Å": [2.17, 2.174], "ICOHP_eV": [-3.62, -3.55], "ICOBI": [0.449, 0.433]}}, {"atoms": "1 In, bonded to 3 Br of the added atoms", "rise_Å": 0.18, "Bader_charge_e": [1.89, 1.78], "change_of_Löwdin_charge_e": -0.28, "back_bonds_an_atom": {"before": 5.0, "kept": 3.0, "lost_in_the_exchange": 2.0}, "kept_back_bonds": {"to": "O", "length_Å": [2.153, 2.137], "ICOHP_eV": [-3.65, -3.92], "ICOBI": [0.442, 0.468]}}, {"atoms": "1 lifted In, bonded to 3 Br of the added atoms", "rise_Å": 2.93, "Bader_charge_e": [1.91, 1.55], "change_of_Löwdin_charge_e": -0.42, "back_bonds_an_atom": {"before": 5.0, "kept": 0.0, "broken": 1.0, "lost_in_the_exchange": 4.0, "new": {"O": 1.0}}}], "broken_back_bonds_in_the_cell": 1}, "levels_eV": {"about": "The edges are the highest filled and lowest empty levels on the mesh, from the vacuum over the top face. The whole slab's are often states of its untreated back, so the upper half's take only levels with a third or more of their weight above about the starting slab's middle, and can jump by 1 eV or more as a level crosses that share. They are a thin slab's, which may be surface states, and aren't the bulk's ionisation energy or electron affinity.", "edges": {"r²SCAN+rVV10": {"before": {"whole_slab": [-6.5, -5.09], "upper_half": [-6.5, -5.09]}, "after": {"whole_slab": [-7.52, -5.97], "upper_half": [-7.54, -4.73]}}, "HSE06": {"before": {"whole_slab": [-7.18, -4.8], "upper_half": [-7.18, -4.8]}, "after": {"whole_slab": [-8.07, -5.76], "upper_half": [-8.07, -4.49]}}}, "rise_of_the_vacuum_level_over_the_held_atoms'_potential": {"r²SCAN+rVV10": 1.1, "RPBE": 1.08, "rev-vdW-DF2": 0.93, "HSE06": 1.18}}, "other_structures": {"others_that_r²SCAN+rVV10_relaxed_to_within_0.01_to_0.2_eV_a_cell": 2, "some_with_other_sites_or_bonds (which needn't be the next lowest)": [{"r²SCAN+rVV10_energy_above_this_one_eV_a_cell": 0.44, "added_atoms": "5 Br bonded to 2 In; 5 Br bonded to 3 In; 2 Br bonded to 1 In. Broken bonds of the surface's own: 1. New ones: 1."}, {"r²SCAN+rVV10_energy_above_this_one_eV_a_cell": 1.66, "added_atoms": "8 Br bonded to 3 In; 3 Br bonded to 2 In; 1 Br bonded to 1 In. Broken bonds of the surface's own: 0."}]}, "structure": {"about": "Relaxed in r²SCAN+rVV10, in Cartesian Å, and without its 40 deepest atoms.", "cell": [[14.324, 0.0, 0.0], [-7.162, 12.405, 0.0], [0.0, 0.0, 27.0]], "added": ["Br 0.56 1.07 13.66", "Br -1.54 4.61 12.72", "Br 2.09 4.34 11.31", "Br 1.79 11.29 10.94", "Br 5.46 11.30 10.86", "Br -3.57 8.47 10.85", "Br -5.34 11.55 10.78", "Br 0.17 7.90 10.78", "Br 8.93 5.33 10.76", "Br 10.95 2.24 10.63", "Br 6.92 2.06 10.41", "Br 8.96 3.49 7.82"], "others": ["In -0.03 2.80 12.02", "O -0.01 2.05 10.04", "O 6.91 8.32 9.58", "O 3.65 1.83 9.48", "O 5.45 5.31 9.44", "O 3.80 8.16 9.44", "O -1.83 11.54 9.36", "O -1.96 5.01 9.32", "In 10.74 0.07 9.16", "In 8.71 9.31 9.11", "In 7.23 6.34 9.08", "In 5.07 3.28 9.05", "In 1.84 2.82 9.03", "In 14.25 0.10 9.01", "In -3.52 6.32 8.94", "In 0.09 12.21 8.91", "In 1.99 9.03 8.81", "In 3.63 6.21 8.79", "In 5.34 9.42 8.76", "In -1.55 3.06 8.76", "In -1.82 9.57 8.74", "In -0.26 6.12 8.71", "In -3.65 12.31 8.70", "O 0.29 10.14 8.32", "O 1.65 6.86 8.30", "O -1.90 7.56 8.29", "O 9.10 7.37 8.24", "O 3.24 4.19 8.18", "O 3.66 10.63 8.16", "O 0.33 3.99 8.11", "O 9.06 0.52 8.10", "O -4.00 10.21 8.10", "O 12.51 0.97 8.06", "O 7.14 10.59 8.04", "O 1.57 0.91 7.94", "O 5.55 3.07 7.00", "O 7.04 6.06 6.97", "O 6.80 0.04 6.70", "O 10.86 5.90 6.70", "O 3.85 6.44 6.64", "O -1.90 3.35 6.58", "O 5.24 9.04 6.58", "O -3.30 12.40 6.54", "O 1.95 9.01 6.53", "O -1.67 9.57 6.48", "O -0.30 6.23 6.47", "In 8.98 6.94 6.15", "In 0.27 10.38 6.14", "In 8.69 1.02 6.13", "In 3.79 4.29 6.12", "In 1.75 6.92 6.12", "In -2.03 7.44 6.11", "In 3.56 10.31 6.01", "In 0.03 4.16 5.98", "In -3.61 10.31 5.97", "In 7.10 4.16 5.94", "In 6.88 10.23 5.89", "In 12.53 1.33 5.88", "In 2.02 0.85 5.83", "In 5.37 1.27 5.76", "In 5.60 7.13 5.72", "In 10.63 4.07 5.71", "O 5.29 11.68 5.51", "O 0.27 1.96 5.49", "O -5.62 11.16 5.48", "O -3.95 8.29 5.32", "O 1.94 4.85 5.30", "O 1.99 11.59 5.30", "O 10.46 1.89 5.27", "O 7.49 8.20 5.23", "O 3.48 2.37 5.23", "O 7.28 2.22 4.99", "O 8.79 5.08 4.97", "O 5.45 5.02 4.92"]}, "run_times": ["r²SCAN+rVV10 relaxation of the starting surface in our DFT code, with other functionals' single points (120 atoms): 1,735 s on 16 vCPUs (Intel Xeon).", "r²SCAN+rVV10 relaxations of a gas in our DFT code, with other functionals' single points, 5 runs (2 to 4 atoms): 99 to 800 s each on 8 vCPUs (AMD EPYC).", "relaxations with the treatment undone, on the learned potential PET-MAD-S (1.6): 144 s on 16 vCPUs (AMD EPYC 9755).", "HSE06 single points in our DFT code, from r²SCAN+rVV10's states (120 atoms): 53 s on one H200.", "basin hopping on the learned potentials PET-MAD-XS and PET-MAD-S (1.6), 2 runs (126 atoms): 2,924 to 3,654 s each on 16 vCPUs (AMD EPYC, Intel Xeon).", "random changes to structures, with no calculation: 9 s on 4 vCPUs (AMD EPYC).", "relaxations with a learned potential, and not DFT, 3 runs (126 atoms): 2 to 20 s each on one shared H100.", "r²SCAN+rVV10 relaxations of a coverage's candidates in our DFT code, with other functionals' single points (126 atoms): 3,707 s on 16 vCPUs (AMD EPYC).", "r²SCAN+rVV10 relaxations of the surfaces that products leave behind, in our DFT code, with other functionals' single points (122 atoms): 955 s on 16 vCPUs (AMD EPYC).", "HSE06 single points in our DFT code, from r²SCAN+rVV10's states (126 atoms): 3,760 s on 32 vCPUs (Intel Xeon)."]}